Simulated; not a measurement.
{"material": "Pt₂Si on AlGaN₂(0001)", "family": "contacts to nitride semiconductors", "design": {"semiconductor": "AlGaN2", "face": "(0001)", "contact": "Pt2Si"}, "name": "Pt₂Si on AlGaN₂(0001)", "semiconductor": "AlGaN2", "semiconductor_face": "(0001)", "contact": "Pt2Si", "contact_structure": "ThH₂ type", "contact_space_group": "I4/mmm", "spin": "none, so any magnetic order is left out", "terminating_element": null, "segregated_element": null, "method": "Periodic cells of alternating semiconductor and contact, each with two interfaces and its own orientation of the contact, which takes the strain. The learned potential PET-MAD chose each cell's endings and arrangement. Our DFT code then relaxed all but the semiconductor's middle in r²SCAN (PAW, 480 eV). A barrier joins r²SCAN's Fermi level to the bulk's HSE06 band edges through the electrostatic potential in that middle, with spin–orbit coupling in the valence edge. It is the named face's, and the interface energy is the mean of that face's and the opposite one's. The interface energy is against the bulk semiconductor and the strained contact, whose strain energy is the learned potential's, at the chemical potentials given, which are in the middle of any range that is left free, and against the pure element for any added atoms. That with no reservoir has each cell at the potentials that favour it least, of those that the two crystals allow with the difference between the two mixed elements held as given. A relaxation has settled once its forces are under 0.12 eV/Å and the next step promises under 0.03 eV, or once they are under 0.35 eV/Å and two steps have gained under 0.03 eV.", "check_against_measurements": {"summary": "This method failed its comparison with measurements on such contacts. Against published electron barriers of 13 contacts on GaN and AlN, it was 1.16 eV off (root mean square), though studies of n-type and p-type layers differ by more than that among themselves. Within one study, the difference between two contacts was 1.00 eV off, which is worse than the 0.42 eV of predicting none. AlGaN₂, BN, most compounds and interface energies are unchecked. That comparison came before the search was made to favour stoichiometric faces, and a rerun of most of its cases was still worse than predicting none. The calculated gaps of GaN and AlN are 3.15 and 5.61 eV, against a measured 3.43 (Liu et al., MRS Proceedings) and 6.02 (Physical Review B 82, 075208, 2010). So these values are this method's, and aren't known to be a real contact's.", "properties": {}}, "notes": ["across this face the ordered alloy is a stack of pure planes, and each face is tried with only three of its four endings, so which parent compound's layer the contact meets, and a surplus of up to a plane, needn't be a preference", "on this polar face the barrier is rough, as the potential's slope in the semiconductor's middle is followed in a straight line to the face", "every interface is clean and at 0 K; the search lets the outer 3 to 4 Å of each crystal mix, which for a reactive metal can take up most or all of the contact, as that may be only 11 Å thick", "the search is short and can miss the lowest arrangement, and the barriers have no image lowering or band bending", "the k-mesh is shifted to leave out the zone's centre, so states at a band's very edge aren't sampled; a negative barrier means that the Fermi level lies in the band, and its size is rough", "VASP supplied the band edges' small steps from the k-mesh to the true extrema, and the spin–orbit shift", "the two mixed elements' chemical potentials differ as the energies of formation of AlN and GaN do, or as nearly as the contact allows", "in choosing the cells, any more or less N than a stoichiometric face has was priced at whichever end of the semiconductor's range of chemical potentials favours it least", "AlGaN₂ is an ordered crystal, which stands for the alloy with equal parts", "the search could add or remove outer atoms, so the element that meets the contact needn't be the one that usually ends this face"], "caution": "Some of these results are doubtful; see the notes after them.", "electron_barrier_eV": 1.55, "hole_barrier_eV": 2.63, "hse06_band_gap_eV": 4.18, "interface_energy_J_per_m2": 1.63, "interface_energy_with_no_reservoir_J_per_m2": 1.84, "values_are": "means over the cells", "cells_without_a_result": 0, "barrier_standard_error_eV": 0.37, "barrier_standard_error_is": "from these cells' scatter", "chemical_potentials_against_the_elements_eV": {"Al": -2.6, "Ga": -0.65, "N": -0.65, "Pt": -0.58, "Si": -1.16}, "cells": [{"contact_face": "(101)", "contact_strains_percent": [5.5, 0.9], "area_angstrom2": 60.0, "formula": "Al28Ga35N63Pt36Si19", "electron_barrier_eV": 2.01, "hole_barrier_eV": 2.17, "interface_energy_J_per_m2": 1.5, "rough_electron_barrier_at_the_opposite_face_eV": 1.92, "k_mesh": [4, 4, 1], "largest_force_eV_per_angstrom": 0.063, "relaxation_settled": true, "thickest_mixed_layer_angstrom": 0.0, "contact_atoms": 55, "contact_atoms_over_3.6_angstrom_from_the_semiconductors": 40, "structure_from_the_learned_potential": {"lattice_angstrom": [[-1.573, 8.172, 0.0], [-6.291, -5.448, 0.0], [-3.022, 0.203, 37.965]], "species": ["Si", "Si", "Si", "Si", "Pt", "Pt", "Pt", "Pt", "Pt", "Pt", "Pt", "Pt", "Si", "Si", "Si", "N", "N", "N", "N", "N", "N", "N", "Ga", "Ga", "Ga", "Ga", "Ga", "Ga", "Ga", "N", "N", "N", "N", "N", "N", "N", "Al", "Al", "Al", "Al", "Al", "Al", "Al", "N", "N", "N", "N", "N", "N", "N", "Ga", "Ga", "Ga", "Ga", "Ga", "Ga", "Ga", "N", "N", "N", "N", "N", "N", "N", "Al", "Al", "Al", "Al", "Al", "Al", "Al", "N", "N", "N", "N", "N", "N", "N", "Ga", "Ga", "Ga", "Ga", "Ga", "Ga", "Ga", "N", "N", "N", "N", "N", "N", "N", "Al", "Al", "Al", "Al", "Al", "Al", "Al", "N", "N", "N", "N", "N", "N", "N", "Ga", "Ga", "Ga", "Ga", "Ga", "Ga", "Ga", "N", "N", "N", "N", "N", "N", "N", "Al", "Al", "Al", "Al", "Al", "Al", "Al", "N", "N", "N", "N", "N", "N", "N", "Ga", "Ga", "Ga", "Ga", "Ga", "Ga", "Ga", "Pt", "Pt", "Pt", "Pt", "Si", "Si", "Si", "Si", "Pt", "Pt", "Pt", "Pt", "Pt", "Pt", "Pt", "Pt", "Si", "Si", "Si", "Si", "Pt", "Pt", "Pt", "Pt", "Pt", "Pt", "Pt", "Pt", "Si", "Si", "Si", "Si", "Pt", "Pt", "Pt", "Pt", "Pt", "Pt", "Pt", "Pt"], "cartesian_positions_angstrom": [[-5.644, -3.327, -15.041], [-3.337, 3.461, -14.998], [-2.563, -0.581, -15.0], [-6.45, 0.661, -14.954], [-1.724, 8.01, -14.441], [-4.185, 1.147, -14.437], [-1.014, 3.767, -14.242], [-3.184, -2.711, -14.138], [-3.768, 3.256, -12.7], [-5.482, -3.365, -12.674], [-7.045, 0.625, -12.638], [-2.308, -0.056, -12.618], [-3.101, 5.569, -12.246], [-1.606, 2.355, -12.224], [-0.017, 0.002, -12.03], [-6.366, 0.029, -10.632], [-4.776, -2.778, -10.62], [-3.099, -0.006, -10.567], [-4.652, 2.741, -10.568], [-3.176, 5.483, -10.488], [-1.565, 2.696, -10.488], [-7.854, 2.728, -10.298], [-4.741, -0.919, -10.115], [-4.784, 4.517, -9.907], [-6.187, 1.799, -9.874], [-1.564, 4.55, -9.857], [-3.185, 1.788, -9.841], [-6.261, -3.587, -9.741], [-1.624, -0.899, -9.735], [-4.723, -0.906, -8.013], [-4.726, 4.548, -7.923], [-1.579, 4.532, -7.914], [-6.27, 1.812, -7.904], [-3.141, 1.809, -7.889], [-6.292, -3.623, -7.832], [-1.578, -0.914, -7.83], [-6.273, -0.009, -7.351], [-4.715, 2.732, -7.319], [-4.706, -2.693, -7.329], [-3.178, -0.008, -7.32], [-3.155, 5.432, -7.305], [-7.845, 2.715, -7.299], [-1.583, 2.722, -7.292], [-4.713, -2.713, -5.436], [-6.29, -0.005, -5.451], [-3.158, -0.001, -5.431], [-4.72, 2.729, -5.43], [0.004, -0.003, -5.418], [-1.577, 2.726, -5.415], [-3.146, 5.441, -5.424], [-6.286, -3.629, -4.761], [-1.569, 4.543, -4.756], [-4.723, -0.906, -4.753], [-6.288, 1.81, -4.761], [-1.577, -0.907, -4.762], [-3.151, 1.816, -4.756], [-4.722, 4.542, -4.755], [-6.291, -3.632, -2.798], [-1.573, 4.54, -2.798], [-4.718, -0.908, -2.798], [-6.291, 1.816, -2.798], [-1.573, -0.908, -2.798], [-3.145, 1.816, -2.798], [-4.718, 4.54, -2.798], [-4.718, -2.724, -2.226], [-6.291, 0.0, -2.226], [-3.145, 0.0, -2.226], [-4.718, 2.724, -2.226], [0.0, 0.0, -2.226], [-1.573, 2.724, -2.226], [-3.145, 5.448, -2.226], [-4.718, -2.724, -0.334], [-6.291, 0.0, -0.334], [-3.145, 0.0, -0.334], [-4.718, 2.724, -0.334], [0.0, 0.0, -0.334], [-1.573, 2.724, -0.334], [-3.145, 5.448, -0.334], [-6.291, -3.632, 0.334], [-1.573, 4.54, 0.334], [-4.718, -0.908, 0.334], [-6.291, 1.816, 0.334], [-1.573, -0.908, 0.334], [-3.145, 1.816, 0.334], [-4.718, 4.54, 0.334], [-6.291, -3.632, 2.3], [-1.573, 4.54, 2.3], [-4.718, -0.908, 2.3], [-6.291, 1.816, 2.3], [-1.573, -0.908, 2.3], [-3.145, 1.816, 2.3], [-4.718, 4.54, 2.3], [-4.718, -2.724, 2.872], [-6.291, 0.0, 2.872], [-3.145, 0.0, 2.872], [-4.718, 2.724, 2.872], [0.0, 0.0, 2.872], [-1.573, 2.724, 2.872], [-3.145, 5.448, 2.872], [-4.723, -2.722, 4.77], [-6.294, -0.004, 4.77], [-3.147, 0.001, 4.769], [-4.717, 2.727, 4.77], [-0.001, -0.003, 4.77], [-1.578, 2.729, 4.77], [-3.142, 5.45, 4.77], [-6.299, -3.632, 5.418], [-1.574, 4.541, 5.44], [-4.719, -0.905, 5.428], [-6.287, 1.811, 5.418], [-1.576, -0.908, 5.428], [-3.144, 1.815, 5.428], [-4.717, 4.548, 5.418], [-4.718, 4.561, 7.386], [-6.274, 1.805, 7.386], [-6.309, -3.641, 7.386], [-3.148, 1.815, 7.4], [-1.573, -0.905, 7.401], [-4.717, -0.909, 7.401], [-1.573, 4.54, 7.422], [-4.713, 2.748, 7.926], [-4.741, -2.731, 7.927], [-7.846, 2.708, 7.926], [-3.146, 0.0, 7.974], [-1.584, 2.719, 7.977], [-6.282, -0.006, 7.977], [-3.145, 5.46, 7.978], [-4.703, 2.82, 9.818], [-7.79, 2.662, 9.82], [-4.812, -2.756, 9.82], [-3.148, 0.001, 9.89], [-1.611, 2.708, 9.9], [-6.26, -0.021, 9.9], [-3.144, 5.489, 9.901], [-4.765, 4.633, 10.517], [-6.189, 1.809, 10.518], [-6.351, -3.716, 10.518], [-3.219, 1.822, 10.557], [-4.689, -0.972, 10.559], [-1.533, -0.846, 10.56], [-1.575, 4.542, 10.561], [-0.789, 0.515, 12.744], [-4.765, 1.795, 12.748], [-3.887, -2.289, 12.748], [-1.575, 4.547, 13.044], [-3.144, 6.386, 13.242], [-5.489, -0.459, 13.242], [-2.379, 2.269, 13.243], [-6.293, 3.64, 13.303], [-3.147, 0.006, 14.188], [-7.068, 1.432, 14.212], [-6.245, -2.761, 14.21], [-3.996, 4.071, 14.211], [-3.141, 6.367, 15.745], [-5.509, -0.461, 15.743], [-2.37, 2.278, 15.746], [-6.295, 3.637, 15.808], [-6.297, -2.714, 16.561], [-3.146, 0.006, 16.548], [-7.087, 1.367, 16.563], [-3.933, 4.093, 16.56], [-1.581, 4.545, 17.322], [-4.729, 1.801, 17.317], [-0.797, 0.469, 17.332], [-3.922, -2.26, 17.327], [-6.287, -2.711, 18.966], [-3.143, 0.003, 18.964], [-7.101, 1.367, 18.977], [-3.954, 4.081, 18.966], [-3.937, -2.261, 19.742], [-0.8, 0.458, 19.757], [-4.738, 1.82, 19.721], [-1.585, 4.553, 19.744], [-5.511, -0.455, 20.518], [-2.367, 2.288, 20.485], [-6.317, 3.638, 20.539], [-3.157, 6.35, 20.543], [-3.922, -2.278, 22.124], [-0.828, 0.545, 22.146], [-4.744, 1.811, 22.087], [-1.618, 4.506, 22.143]]}, "structure_relaxed_in_r2scan": {"lattice_angstrom": [[-1.573, 8.172, 0.0], [-6.291, -5.448, 0.0], [-3.097, 0.234, 37.892]], "species": ["Si", "Si", "Si", "Si", "Pt", "Pt", "Pt", "Pt", "Pt", "Pt", "Pt", "Pt", "Si", "Si", "Si", "N", "N", "N", "N", "N", "N", "N", "Ga", "Ga", "Ga", "Ga", "Ga", "Ga", "Ga", "N", "N", "N", "N", "N", "N", "N", "Al", "Al", "Al", "Al", "Al", "Al", "Al", "N", "N", "N", "N", "N", "N", "N", "Ga", "Ga", "Ga", "Ga", "Ga", "Ga", "Ga", "N", "N", "N", "N", "N", "N", "N", "Al", "Al", "Al", "Al", "Al", "Al", "Al", "N", "N", "N", "N", "N", "N", "N", "Ga", "Ga", "Ga", "Ga", "Ga", "Ga", "Ga", "N", "N", "N", "N", "N", "N", "N", "Al", "Al", "Al", "Al", "Al", "Al", "Al", "N", "N", "N", "N", "N", "N", "N", "Ga", "Ga", "Ga", "Ga", "Ga", "Ga", "Ga", "N", "N", "N", "N", "N", "N", "N", "Al", "Al", "Al", "Al", "Al", "Al", "Al", "N", "N", "N", "N", "N", "N", "N", "Ga", "Ga", "Ga", "Ga", "Ga", "Ga", "Ga", "Pt", "Pt", "Pt", "Pt", "Si", "Si", "Si", "Si", "Pt", "Pt", "Pt", "Pt", "Pt", "Pt", "Pt", "Pt", "Si", "Si", "Si", "Si", "Pt", "Pt", "Pt", "Pt", "Pt", "Pt", "Pt", "Pt", "Si", "Si", "Si", "Si", "Pt", "Pt", "Pt", "Pt", "Pt", "Pt", "Pt", "Pt"], "cartesian_positions_angstrom": [[-5.66, -3.349, -15.02], [-3.316, 3.409, -14.951], [-2.559, -0.601, -14.982], [-6.445, 0.629, -14.949], [-1.728, 7.967, -14.421], [-4.204, 1.105, -14.384], [-1.01, 3.753, -14.213], [-3.174, -2.749, -14.12], [-3.788, 3.208, -12.662], [-5.477, -3.328, -12.658], [-7.04, 0.601, -12.622], [-2.314, -0.093, -12.596], [-3.109, 5.541, -12.255], [-1.602, 2.371, -12.228], [-0.001, 0.02, -12.047], [-6.363, 0.034, -10.592], [-4.776, -2.771, -10.586], [-3.098, -0.018, -10.544], [-4.662, 2.743, -10.527], [-3.169, 5.475, -10.486], [-1.57, 2.686, -10.48], [-7.852, 2.731, -10.307], [-4.744, -0.918, -10.1], [-4.783, 4.521, -9.9], [-6.193, 1.802, -9.865], [-1.564, 4.541, -9.862], [-3.188, 1.781, -9.844], [-6.264, -3.59, -9.74], [-1.612, -0.904, -9.744], [-4.723, -0.906, -7.992], [-4.724, 4.551, -7.906], [-1.58, 4.53, -7.907], [-6.274, 1.812, -7.886], [-3.141, 1.806, -7.878], [-6.294, -3.624, -7.823], [-1.574, -0.916, -7.826], [-6.276, -0.01, -7.35], [-4.716, 2.732, -7.324], [-4.708, -2.696, -7.328], [-3.174, -0.009, -7.323], [-3.152, 5.433, -7.305], [-7.846, 2.715, -7.298], [-1.584, 2.722, -7.293], [-4.713, -2.716, -5.43], [-6.29, -0.006, -5.443], [-3.154, -0.002, -5.427], [-4.718, 2.727, -5.427], [0.003, -0.004, -5.411], [-1.576, 2.724, -5.409], [-3.144, 5.441, -5.417], [-6.285, -3.63, -4.762], [-1.569, 4.541, -4.757], [-4.722, -0.908, -4.756], [-6.286, 1.809, -4.763], [-1.577, -0.909, -4.762], [-3.151, 1.814, -4.758], [-4.72, 4.54, -4.758], [-6.291, -3.632, -2.798], [-1.573, 4.54, -2.798], [-4.718, -0.908, -2.798], [-6.291, 1.816, -2.798], [-1.573, -0.908, -2.798], [-3.145, 1.816, -2.798], [-4.718, 4.54, -2.798], [-4.718, -2.724, -2.226], [-6.291, 0.0, -2.226], [-3.145, 0.0, -2.226], [-4.718, 2.724, -2.226], [0.0, 0.0, -2.226], [-1.573, 2.724, -2.226], [-3.145, 5.448, -2.226], [-4.718, -2.724, -0.334], [-6.291, 0.0, -0.334], [-3.145, 0.0, -0.334], [-4.718, 2.724, -0.334], [0.0, 0.0, -0.334], [-1.573, 2.724, -0.334], [-3.145, 5.448, -0.334], [-6.291, -3.632, 0.334], [-1.573, 4.54, 0.334], [-4.718, -0.908, 0.334], [-6.291, 1.816, 0.334], [-1.573, -0.908, 0.334], [-3.145, 1.816, 0.334], [-4.718, 4.54, 0.334], [-6.291, -3.632, 2.3], [-1.573, 4.54, 2.3], [-4.718, -0.908, 2.3], [-6.291, 1.816, 2.3], [-1.573, -0.908, 2.3], [-3.145, 1.816, 2.3], [-4.718, 4.54, 2.3], [-4.718, -2.724, 2.872], [-6.291, 0.0, 2.872], [-3.145, 0.0, 2.872], [-4.718, 2.724, 2.872], [0.0, 0.0, 2.872], [-1.573, 2.724, 2.872], [-3.145, 5.448, 2.872], [-4.721, -2.723, 4.765], [-6.292, -0.006, 4.765], [-3.146, 0.001, 4.765], [-4.715, 2.727, 4.764], [0.001, -0.004, 4.765], [-1.577, 2.728, 4.765], [-3.139, 5.449, 4.765], [-6.299, -3.633, 5.419], [-1.573, 4.54, 5.444], [-4.718, -0.906, 5.43], [-6.284, 1.809, 5.419], [-1.575, -0.909, 5.429], [-3.144, 1.815, 5.43], [-4.715, 4.549, 5.419], [-4.718, 4.57, 7.377], [-6.265, 1.801, 7.376], [-6.315, -3.646, 7.376], [-3.148, 1.813, 7.392], [-1.573, -0.904, 7.39], [-4.714, -0.908, 7.392], [-1.574, 4.543, 7.419], [-4.71, 2.756, 7.932], [-4.748, -2.732, 7.932], [-7.84, 2.702, 7.931], [-3.144, -0.0, 7.984], [-1.585, 2.718, 7.988], [-6.277, -0.007, 7.991], [-3.147, 5.464, 7.994], [-4.695, 2.84, 9.806], [-7.774, 2.647, 9.804], [-4.829, -2.761, 9.808], [-3.143, 0.001, 9.89], [-1.612, 2.702, 9.899], [-6.248, -0.023, 9.906], [-3.148, 5.494, 9.91], [-4.778, 4.646, 10.534], [-6.17, 1.813, 10.528], [-6.355, -3.734, 10.525], [-3.229, 1.825, 10.574], [-4.678, -0.984, 10.566], [-1.522, -0.836, 10.578], [-1.573, 4.539, 10.571], [-0.794, 0.532, 12.75], [-4.769, 1.785, 12.75], [-3.865, -2.275, 12.763], [-1.567, 4.561, 13.03], [-3.124, 6.414, 13.282], [-5.48, -0.466, 13.295], [-2.391, 2.291, 13.261], [-6.287, 3.648, 13.27], [-3.142, 0.024, 14.203], [-7.049, 1.433, 14.224], [-6.251, -2.755, 14.21], [-3.981, 4.09, 14.212], [-3.132, 6.37, 15.758], [-5.515, -0.451, 15.767], [-2.359, 2.294, 15.755], [-6.288, 3.652, 15.791], [-6.292, -2.7, 16.547], [-3.138, 0.019, 16.541], [-7.085, 1.388, 16.56], [-3.93, 4.105, 16.55], [-1.59, 4.552, 17.334], [-4.726, 1.819, 17.306], [-0.794, 0.476, 17.325], [-3.922, -2.25, 17.319], [-6.294, -2.71, 18.934], [-3.158, 0.014, 18.935], [-7.101, 1.372, 18.954], [-3.979, 4.105, 18.946], [-3.962, -2.256, 19.711], [-0.814, 0.466, 19.73], [-4.751, 1.826, 19.692], [-1.595, 4.553, 19.728], [-5.534, -0.456, 20.478], [-2.391, 2.302, 20.436], [-6.354, 3.641, 20.503], [-3.173, 6.381, 20.5], [-3.971, -2.297, 22.069], [-0.882, 0.566, 22.116], [-4.811, 1.816, 22.039], [-1.672, 4.51, 22.103]]}}, {"contact_face": "(101)", "contact_strains_percent": [5.5, 0.9], "area_angstrom2": 60.0, "formula": "Al28Ga35N63Pt36Si19", "electron_barrier_eV": 1.9, "hole_barrier_eV": 2.29, "interface_energy_J_per_m2": 1.52, "rough_electron_barrier_at_the_opposite_face_eV": 1.75, "k_mesh": [4, 4, 1], "largest_force_eV_per_angstrom": 0.118, "relaxation_settled": true, "thickest_mixed_layer_angstrom": 0.0, "contact_atoms": 55, "contact_atoms_over_3.6_angstrom_from_the_semiconductors": 40, "structure_from_the_learned_potential": {"lattice_angstrom": [[-1.573, 8.172, 0.0], [-6.291, -5.448, 0.0], [-0.54, 2.305, 37.96]], "species": ["Si", "Si", "Si", "Si", "Pt", "Pt", "Pt", "Pt", "Pt", "Pt", "Pt", "Pt", "Si", "Si", "Si", "N", "N", "N", "N", "N", "N", "N", "Ga", "Ga", "Ga", "Ga", "Ga", "Ga", "Ga", "N", "N", "N", "N", "N", "N", "N", "Al", "Al", "Al", "Al", "Al", "Al", "Al", "N", "N", "N", "N", "N", "N", "N", "Ga", "Ga", "Ga", "Ga", "Ga", "Ga", "Ga", "N", "N", "N", "N", "N", "N", "N", "Al", "Al", "Al", "Al", "Al", "Al", "Al", "N", "N", "N", "N", "N", "N", "N", "Ga", "Ga", "Ga", "Ga", "Ga", "Ga", "Ga", "N", "N", "N", "N", "N", "N", "N", "Al", "Al", "Al", "Al", "Al", "Al", "Al", "N", "N", "N", "N", "N", "N", "N", "Ga", "Ga", "Ga", "Ga", "Ga", "Ga", "Ga", "N", "N", "N", "N", "N", "N", "N", "Al", "Al", "Al", "Al", "Al", "Al", "Al", "N", "N", "N", "N", "N", "N", "N", "Ga", "Ga", "Ga", "Ga", "Ga", "Ga", "Ga", "Pt", "Pt", "Pt", "Pt", "Si", "Si", "Si", "Si", "Pt", "Pt", "Pt", "Pt", "Pt", "Pt", "Pt", "Pt", "Si", "Si", "Si", "Si", "Pt", "Pt", "Pt", "Pt", "Pt", "Pt", "Pt", "Pt", "Si", "Si", "Si", "Si", "Pt", "Pt", "Pt", "Pt", "Pt", "Pt", "Pt", "Pt"], "cartesian_positions_angstrom": [[-4.129, 5.91, -15.028], [-3.396, 1.863, -14.981], [-6.509, -0.822, -15.002], [-5.805, -5.008, -14.954], [-4.939, -2.703, -14.438], [-5.831, 1.449, -14.402], [-1.972, 0.002, -14.239], [-2.376, 4.117, -14.141], [-3.823, 2.242, -12.696], [-4.1, 5.796, -12.662], [-6.146, -4.527, -12.637], [-5.956, -0.789, -12.625], [-3.529, -0.106, -12.246], [-1.454, 2.708, -12.229], [-4.748, -2.741, -12.034], [-0.013, 0.069, -10.607], [-3.208, 5.472, -10.611], [-4.658, 2.695, -10.58], [-6.273, -0.05, -10.576], [-3.183, -0.01, -10.509], [-1.553, 2.736, -10.469], [-4.711, -2.74, -10.302], [-6.275, 1.824, -10.066], [-1.546, -0.914, -9.944], [-1.609, 4.617, -9.93], [-4.648, 4.469, -9.845], [-3.164, 1.818, -9.822], [-6.308, -3.672, -9.734], [-4.758, -0.884, -9.73], [-6.296, 1.812, -7.987], [-1.569, -0.903, -7.947], [-1.582, 4.55, -7.943], [-3.134, 1.808, -7.884], [-4.709, 4.524, -7.885], [-6.299, -3.632, -7.829], [-4.714, -0.901, -7.828], [-4.736, 2.705, -7.333], [-3.146, 5.454, -7.333], [-7.854, 2.699, -7.33], [-6.31, 0.024, -7.33], [-1.581, 2.746, -7.302], [-3.121, -0.001, -7.298], [-4.703, -2.735, -7.29], [-4.715, -2.726, -5.413], [-6.298, 0.006, -5.437], [-3.137, 0.0, -5.419], [-4.725, 2.716, -5.438], [0.0, -0.008, -5.437], [-1.578, 2.734, -5.421], [-3.146, 5.452, -5.44], [-6.294, -3.635, -4.761], [-1.575, 4.548, -4.755], [-4.721, -0.904, -4.761], [-6.293, 1.816, -4.755], [-1.569, -0.911, -4.754], [-3.148, 1.819, -4.757], [-4.714, 4.535, -4.76], [-6.291, -3.632, -2.798], [-1.573, 4.54, -2.798], [-4.718, -0.908, -2.798], [-6.291, 1.816, -2.798], [-1.573, -0.908, -2.798], [-3.145, 1.816, -2.798], [-4.718, 4.54, -2.798], [-4.718, -2.724, -2.226], [-6.291, 0.0, -2.226], [-3.145, 0.0, -2.226], [-4.718, 2.724, -2.226], [0.0, 0.0, -2.226], [-1.573, 2.724, -2.226], [-3.145, 5.448, -2.226], [-4.718, -2.724, -0.334], [-6.291, 0.0, -0.334], [-3.145, 0.0, -0.334], [-4.718, 2.724, -0.334], [0.0, 0.0, -0.334], [-1.573, 2.724, -0.334], [-3.145, 5.448, -0.334], [-6.291, -3.632, 0.334], [-1.573, 4.54, 0.334], [-4.718, -0.908, 0.334], [-6.291, 1.816, 0.334], [-1.573, -0.908, 0.334], [-3.145, 1.816, 0.334], [-4.718, 4.54, 0.334], [-6.291, -3.632, 2.3], [-1.573, 4.54, 2.3], [-4.718, -0.908, 2.3], [-6.291, 1.816, 2.3], [-1.573, -0.908, 2.3], [-3.145, 1.816, 2.3], [-4.718, 4.54, 2.3], [-4.718, -2.724, 2.872], [-6.291, 0.0, 2.872], [-3.145, 0.0, 2.872], [-4.718, 2.724, 2.872], [0.0, 0.0, 2.872], [-1.573, 2.724, 2.872], [-3.145, 5.448, 2.872], [-4.722, -2.722, 4.77], [-6.296, -0.005, 4.77], [-3.147, 0.001, 4.77], [-4.718, 2.727, 4.77], [-0.001, -0.002, 4.77], [-1.578, 2.731, 4.77], [-3.14, 5.449, 4.77], [-6.3, -3.631, 5.418], [-1.574, 4.541, 5.446], [-4.721, -0.905, 5.426], [-6.288, 1.81, 5.418], [-1.575, -0.909, 5.426], [-3.144, 1.818, 5.426], [-4.715, 4.548, 5.418], [-6.312, -3.639, 7.386], [-4.715, 4.562, 7.385], [-6.275, 1.803, 7.385], [-3.148, 1.818, 7.398], [-4.719, -0.91, 7.398], [-1.571, -0.906, 7.398], [-1.573, 4.541, 7.433], [-4.716, 2.748, 7.922], [-4.74, -2.732, 7.922], [-7.845, 2.712, 7.924], [-3.146, 0.001, 7.957], [-1.585, 2.718, 7.986], [-6.28, -0.006, 7.985], [-3.146, 5.463, 7.986], [-4.715, 2.819, 9.812], [-4.804, -2.764, 9.812], [-7.787, 2.674, 9.814], [-3.148, 0.002, 9.865], [-6.252, -0.025, 9.916], [-1.619, 2.704, 9.917], [-3.145, 5.5, 9.916], [-4.765, 4.631, 10.531], [-6.348, -3.713, 10.533], [-6.193, 1.812, 10.532], [-3.231, 1.821, 10.544], [-4.682, -0.98, 10.543], [-1.532, -0.834, 10.546], [-1.576, 4.543, 10.567], [-3.968, -2.234, 12.749], [-4.679, 1.836, 12.75], [-0.799, 0.416, 12.752], [-1.578, 4.546, 13.047], [-3.953, 4.111, 13.249], [-7.055, 1.374, 13.25], [-6.302, -2.74, 13.251], [-3.148, 0.007, 13.285], [-6.294, 3.638, 14.184], [-5.446, -0.442, 14.212], [-2.387, 2.22, 14.214], [-3.186, 6.412, 14.214], [-7.074, 1.362, 15.747], [-6.303, -2.725, 15.748], [-3.938, 4.107, 15.747], [-3.15, 0.008, 15.806], [-3.15, 6.368, 16.564], [-6.297, 3.646, 16.551], [-2.363, 2.28, 16.563], [-5.508, -0.446, 16.563], [-0.782, 0.46, 17.332], [-3.939, -2.267, 17.334], [-1.574, 4.545, 17.32], [-4.733, 1.838, 17.318], [-3.138, 6.362, 18.97], [-6.296, 3.657, 18.973], [-2.375, 2.298, 18.968], [-5.503, -0.45, 18.972], [-1.574, 4.556, 19.74], [-4.726, 1.844, 19.723], [-0.784, 0.478, 19.746], [-3.937, -2.251, 19.759], [-7.078, 1.372, 20.516], [-3.943, 4.121, 20.548], [-6.304, -2.712, 20.54], [-3.133, 0.025, 20.491], [-1.576, 4.54, 22.126], [-4.736, 1.85, 22.091], [-0.828, 0.487, 22.141], [-3.879, -2.182, 22.149]]}, "structure_relaxed_in_r2scan": {"lattice_angstrom": [[-1.573, 8.172, 0.0], [-6.291, -5.448, 0.0], [-0.407, 2.33, 37.906]], "species": ["Si", "Si", "Si", "Si", "Pt", "Pt", "Pt", "Pt", "Pt", "Pt", "Pt", "Pt", "Si", "Si", "Si", "N", "N", "N", "N", "N", "N", "N", "Ga", "Ga", "Ga", "Ga", "Ga", "Ga", "Ga", "N", "N", "N", "N", "N", "N", "N", "Al", "Al", "Al", "Al", "Al", "Al", "Al", "N", "N", "N", "N", "N", "N", "N", "Ga", "Ga", "Ga", "Ga", "Ga", "Ga", "Ga", "N", "N", "N", "N", "N", "N", "N", "Al", "Al", "Al", "Al", "Al", "Al", "Al", "N", "N", "N", "N", "N", "N", "N", "Ga", "Ga", "Ga", "Ga", "Ga", "Ga", "Ga", "N", "N", "N", "N", "N", "N", "N", "Al", "Al", "Al", "Al", "Al", "Al", "Al", "N", "N", "N", "N", "N", "N", "N", "Ga", "Ga", "Ga", "Ga", "Ga", "Ga", "Ga", "N", "N", "N", "N", "N", "N", "N", "Al", "Al", "Al", "Al", "Al", "Al", "Al", "N", "N", "N", "N", "N", "N", "N", "Ga", "Ga", "Ga", "Ga", "Ga", "Ga", "Ga", "Pt", "Pt", "Pt", "Pt", "Si", "Si", "Si", "Si", "Pt", "Pt", "Pt", "Pt", "Pt", "Pt", "Pt", "Pt", "Si", "Si", "Si", "Si", "Pt", "Pt", "Pt", "Pt", "Pt", "Pt", "Pt", "Pt", "Si", "Si", "Si", "Si", "Pt", "Pt", "Pt", "Pt", "Pt", "Pt", "Pt", "Pt"], "cartesian_positions_angstrom": [[-4.282, 5.92, -14.972], [-3.534, 1.86, -14.982], [-6.613, -0.805, -14.974], [-5.93, -4.996, -14.973], [-5.101, -2.689, -14.451], [-5.961, 1.482, -14.358], [-2.051, 0.026, -14.226], [-2.446, 4.095, -14.089], [-3.864, 2.174, -12.675], [-3.952, 5.898, -12.626], [-6.144, -4.514, -12.636], [-5.964, -0.758, -12.592], [-3.494, -0.122, -12.207], [-1.491, 2.692, -12.247], [-4.666, -2.7, -12.105], [0.008, 0.062, -10.588], [-3.185, 5.467, -10.549], [-4.65, 2.695, -10.56], [-6.263, -0.057, -10.549], [-3.172, -0.009, -10.47], [-1.541, 2.734, -10.478], [-4.68, -2.736, -10.356], [-6.266, 1.819, -10.051], [-1.524, -0.91, -9.926], [-1.595, 4.607, -9.916], [-4.641, 4.47, -9.842], [-3.151, 1.824, -9.816], [-6.276, -3.665, -9.768], [-4.746, -0.897, -9.73], [-6.286, 1.808, -7.972], [-1.561, -0.902, -7.928], [-1.571, 4.544, -7.927], [-3.123, 1.809, -7.875], [-4.707, 4.522, -7.878], [-6.285, -3.628, -7.848], [-4.706, -0.907, -7.824], [-4.726, 2.704, -7.33], [-3.139, 5.451, -7.332], [-7.846, 2.704, -7.333], [-6.3, 0.018, -7.325], [-1.568, 2.74, -7.301], [-3.114, -0.002, -7.296], [-4.698, -2.738, -7.286], [-4.711, -2.728, -5.406], [-6.292, 0.003, -5.43], [-3.134, -0.002, -5.413], [-4.718, 2.715, -5.433], [0.008, -0.006, -5.435], [-1.569, 2.73, -5.416], [-3.14, 5.449, -5.435], [-6.289, -3.638, -4.759], [-1.57, 4.546, -4.756], [-4.716, -0.906, -4.759], [-6.288, 1.815, -4.755], [-1.563, -0.912, -4.756], [-3.143, 1.817, -4.756], [-4.709, 4.533, -4.76], [-6.291, -3.632, -2.798], [-1.573, 4.54, -2.798], [-4.718, -0.908, -2.798], [-6.291, 1.816, -2.798], [-1.573, -0.908, -2.798], [-3.145, 1.816, -2.798], [-4.718, 4.54, -2.798], [-4.718, -2.724, -2.226], [-6.291, 0.0, -2.226], [-3.145, 0.0, -2.226], [-4.718, 2.724, -2.226], [0.0, 0.0, -2.226], [-1.573, 2.724, -2.226], [-3.145, 5.448, -2.226], [-4.718, -2.724, -0.334], [-6.291, 0.0, -0.334], [-3.145, 0.0, -0.334], [-4.718, 2.724, -0.334], [0.0, 0.0, -0.334], [-1.573, 2.724, -0.334], [-3.145, 5.448, -0.334], [-6.291, -3.632, 0.334], [-1.573, 4.54, 0.334], [-4.718, -0.908, 0.334], [-6.291, 1.816, 0.334], [-1.573, -0.908, 0.334], [-3.145, 1.816, 0.334], [-4.718, 4.54, 0.334], [-6.291, -3.632, 2.3], [-1.573, 4.54, 2.3], [-4.718, -0.908, 2.3], [-6.291, 1.816, 2.3], [-1.573, -0.908, 2.3], [-3.145, 1.816, 2.3], [-4.718, 4.54, 2.3], [-4.718, -2.724, 2.872], [-6.291, 0.0, 2.872], [-3.145, 0.0, 2.872], [-4.718, 2.724, 2.872], [0.0, 0.0, 2.872], [-1.573, 2.724, 2.872], [-3.145, 5.448, 2.872], [-4.722, -2.721, 4.767], [-6.295, -0.005, 4.767], [-3.146, 0.002, 4.767], [-4.717, 2.729, 4.767], [-0.0, -0.001, 4.767], [-1.578, 2.733, 4.767], [-3.139, 5.451, 4.768], [-6.302, -3.63, 5.419], [-1.574, 4.543, 5.449], [-4.72, -0.903, 5.428], [-6.287, 1.81, 5.419], [-1.575, -0.907, 5.429], [-3.145, 1.818, 5.429], [-4.714, 4.551, 5.419], [-6.317, -3.635, 7.378], [-4.716, 4.569, 7.379], [-6.275, 1.805, 7.379], [-3.152, 1.822, 7.395], [-4.718, -0.906, 7.393], [-1.573, -0.899, 7.395], [-1.575, 4.545, 7.432], [-4.72, 2.756, 7.929], [-4.745, -2.73, 7.927], [-7.843, 2.716, 7.93], [-3.148, 0.006, 7.97], [-1.59, 2.72, 7.997], [-6.277, -0.003, 7.997], [-3.148, 5.471, 7.996], [-4.72, 2.838, 9.804], [-4.817, -2.766, 9.8], [-7.776, 2.677, 9.806], [-3.148, 0.009, 9.873], [-6.241, -0.027, 9.919], [-1.63, 2.705, 9.919], [-3.146, 5.516, 9.919], [-4.771, 4.646, 10.538], [-6.355, -3.71, 10.547], [-6.188, 1.813, 10.544], [-3.253, 1.832, 10.559], [-4.672, -0.993, 10.561], [-1.52, -0.815, 10.558], [-1.575, 4.549, 10.576], [-3.968, -2.24, 12.765], [-4.678, 1.819, 12.772], [-0.81, 0.405, 12.769], [-1.581, 4.531, 13.035], [-3.957, 4.102, 13.28], [-7.06, 1.353, 13.267], [-6.307, -2.76, 13.271], [-3.152, -0.008, 13.314], [-6.296, 3.624, 14.198], [-5.463, -0.465, 14.23], [-2.398, 2.224, 14.233], [-3.174, 6.397, 14.228], [-7.083, 1.363, 15.762], [-6.301, -2.732, 15.759], [-3.939, 4.099, 15.766], [-3.154, -0.002, 15.817], [-3.153, 6.354, 16.563], [-6.308, 3.635, 16.55], [-2.361, 2.265, 16.566], [-5.512, -0.456, 16.564], [-0.795, 0.462, 17.347], [-3.946, -2.269, 17.343], [-1.568, 4.544, 17.319], [-4.735, 1.836, 17.318], [-3.146, 6.362, 18.952], [-6.306, 3.642, 18.952], [-2.38, 2.306, 18.958], [-5.507, -0.439, 18.958], [-1.586, 4.563, 19.712], [-4.73, 1.838, 19.706], [-0.791, 0.472, 19.744], [-3.936, -2.244, 19.741], [-7.098, 1.377, 20.503], [-3.969, 4.13, 20.496], [-6.284, -2.716, 20.499], [-3.135, 0.038, 20.476], [-1.606, 4.53, 22.062], [-4.727, 1.89, 22.06], [-0.826, 0.503, 22.133], [-3.852, -2.15, 22.126]]}}, {"contact_face": "(112)", "contact_strains_percent": [2.8, -2.3], "area_angstrom2": 68.5, "formula": "Al32Ga40N72Pt40Si21", "electron_barrier_eV": 1.84, "hole_barrier_eV": 2.34, "interface_energy_J_per_m2": 1.73, "rough_electron_barrier_at_the_opposite_face_eV": 2.25, "k_mesh": [6, 2, 1], "largest_force_eV_per_angstrom": 0.107, "relaxation_settled": true, "thickest_mixed_layer_angstrom": 0.0, "contact_atoms": 61, "contact_atoms_over_3.6_angstrom_from_the_semiconductors": 44, "structure_from_the_learned_potential": {"lattice_angstrom": [[0.0, 5.448, 0.0], [-12.582, 0.0, 0.0], [5.24, -2.537, 37.548]], "species": ["Pt", "Si", "Si", "Si", "Pt", "Pt", "Pt", "Pt", "Pt", "Si", "Si", "Pt", "Pt", "Pt", "Pt", "Si", "N", "N", "N", "Ga", "N", "N", "N", "N", "N", "Ga", "Ga", "Ga", "Ga", "Ga", "Ga", "Ga", "N", "N", "N", "N", "N", "N", "N", "N", "Al", "Al", "Al", "Al", "Al", "Al", "Al", "Al", "N", "N", "N", "N", "N", "N", "N", "N", "Ga", "Ga", "Ga", "Ga", "Ga", "Ga", "Ga", "Ga", "N", "N", "N", "N", "N", "N", "N", "N", "Al", "Al", "Al", "Al", "Al", "Al", "Al", "Al", "N", "N", "N", "N", "N", "N", "N", "N", "Ga", "Ga", "Ga", "Ga", "Ga", "Ga", "Ga", "Ga", "N", "N", "N", "N", "N", "N", "N", "N", "Al", "Al", "Al", "Al", "Al", "Al", "Al", "Al", "N", "N", "N", "N", "N", "N", "N", "N", "Ga", "Ga", "Ga", "Ga", "Ga", "Ga", "Ga", "Ga", "N", "N", "N", "N", "N", "N", "N", "N", "Al", "Al", "Al", "Al", "Al", "Al", "Al", "Al", "N", "N", "N", "N", "N", "N", "N", "N", "Ga", "Ga", "Ga", "Ga", "Ga", "Ga", "Ga", "Ga", "Pt", "Pt", "Pt", "Pt", "Pt", "Pt", "Si", "Si", "Si", "Pt", "Pt", "Pt", "Si", "Pt", "Si", "Si", "Pt", "Pt", "Pt", "Pt", "Pt", "Pt", "Pt", "Pt", "Si", "Si", "Si", "Pt", "Pt", "Pt", "Pt", "Pt", "Pt", "Si", "Si", "Si", "Pt", "Pt", "Pt", "Pt", "Pt", "Pt", "Si", "Si", "Si"], "cartesian_positions_angstrom": [[-4.738, 4.327, -14.622], [-2.79, 2.773, -14.622], [-6.814, 2.95, -14.45], [-11.05, 2.977, -14.379], [-9.139, 1.585, -14.472], [-0.346, 1.543, -14.421], [-9.039, 4.3, -14.274], [-0.476, 4.256, -14.27], [-4.876, 1.59, -13.901], [-8.595, 0.279, -12.359], [-0.87, 0.252, -12.392], [-7.873, 2.595, -12.403], [-1.961, 2.521, -12.491], [-6.244, 4.983, -12.483], [-3.27, 5.164, -12.461], [-4.382, 3.061, -12.15], [-9.356, 0.029, -10.752], [-0.108, 0.036, -10.786], [-11.009, 2.703, -10.574], [-11.017, 4.516, -10.165], [-4.697, 2.732, -10.463], [-7.833, 2.716, -10.354], [-1.599, 2.712, -10.387], [-6.289, 5.414, -10.412], [-3.156, 5.432, -10.358], [-9.489, 1.849, -9.912], [-12.542, 1.854, -9.938], [-7.872, 4.533, -9.803], [-1.568, 4.517, -9.815], [-6.279, 1.787, -9.833], [-3.121, 1.791, -9.757], [-4.728, 4.554, -9.726], [-11.012, 4.576, -8.058], [-9.436, 1.802, -7.928], [-12.584, 1.804, -7.939], [-7.883, 4.547, -7.868], [-1.553, 4.543, -7.872], [-6.273, 1.805, -7.87], [-3.156, 1.807, -7.824], [-4.721, 4.524, -7.808], [-11.012, 2.748, -7.418], [-9.472, 0.006, -7.349], [-12.55, 0.009, -7.354], [-7.876, 2.709, -7.332], [-1.551, 2.713, -7.316], [-6.306, 5.445, -7.274], [-3.131, 5.437, -7.268], [-4.723, 2.707, -7.255], [-9.452, 0.001, -5.447], [-11.011, 2.741, -5.488], [-6.301, 5.446, -5.398], [-7.87, 2.722, -5.436], [-3.138, 5.442, -5.394], [-4.722, 2.718, -5.384], [0.011, 0.003, -5.451], [-1.564, 2.723, -5.425], [-11.011, 4.536, -4.767], [-12.566, 1.819, -4.776], [-7.883, 4.538, -4.763], [-9.452, 1.821, -4.78], [-4.72, 4.541, -4.744], [-6.306, 1.817, -4.746], [-1.554, 4.539, -4.759], [-3.134, 1.817, -4.748], [-11.009, 4.54, -2.798], [-12.582, 1.816, -2.798], [-7.864, 4.54, -2.798], [-9.436, 1.816, -2.798], [-4.718, 4.54, -2.798], [-6.291, 1.816, -2.798], [-1.573, 4.54, -2.798], [-3.145, 1.816, -2.798], [-9.436, 0.0, -2.226], [-11.009, 2.724, -2.226], [-6.291, 5.448, -2.226], [-7.864, 2.724, -2.226], [-3.145, 5.448, -2.226], [-4.718, 2.724, -2.226], [0.0, 0.0, -2.226], [-1.573, 2.724, -2.226], [-9.436, 0.0, -0.334], [-11.009, 2.724, -0.334], [-6.291, 5.448, -0.334], [-7.864, 2.724, -0.334], [-3.145, 5.448, -0.334], [-4.718, 2.724, -0.334], [0.0, 0.0, -0.334], [-1.573, 2.724, -0.334], [-11.009, 4.54, 0.334], [-12.582, 1.816, 0.334], [-7.864, 4.54, 0.334], [-9.436, 1.816, 0.334], [-4.718, 4.54, 0.334], [-6.291, 1.816, 0.334], [-1.573, 4.54, 0.334], [-3.145, 1.816, 0.334], [-11.009, 4.54, 2.3], [-12.582, 1.816, 2.3], [-7.864, 4.54, 2.3], [-9.436, 1.816, 2.3], [-4.718, 4.54, 2.3], [-6.291, 1.816, 2.3], [-1.573, 4.54, 2.3], [-3.145, 1.816, 2.3], [-9.436, 0.0, 2.872], [-11.009, 2.724, 2.872], [-6.291, 5.448, 2.872], [-7.864, 2.724, 2.872], [-3.145, 5.448, 2.872], [-4.718, 2.724, 2.872], [0.0, 0.0, 2.872], [-1.573, 2.724, 2.872], [-9.438, 0.001, 4.771], [-11.01, 2.725, 4.769], [-6.291, 5.449, 4.771], [-7.864, 2.722, 4.767], [-3.146, 5.448, 4.767], [-4.719, 2.725, 4.769], [-0.001, 0.0, 4.767], [-1.574, 2.728, 4.773], [-11.012, 4.541, 5.428], [-12.582, 1.815, 5.425], [-7.864, 4.537, 5.421], [-9.437, 1.819, 5.428], [-4.716, 4.54, 5.428], [-6.291, 1.819, 5.428], [-1.574, 4.548, 5.432], [-3.147, 1.815, 5.426], [-3.144, 1.811, 7.391], [-0.0, 1.812, 7.391], [-4.716, 4.54, 7.398], [-6.289, 1.82, 7.399], [-9.437, 1.819, 7.399], [-11.01, 4.54, 7.399], [-7.862, 4.532, 7.39], [-1.572, 4.556, 7.405], [-1.573, 2.733, 7.933], [-6.294, -0.0, 7.939], [-9.431, -0.001, 7.94], [-11.018, 2.723, 7.961], [-4.707, 2.723, 7.964], [-7.863, 2.719, 7.967], [-3.153, 0.003, 7.98], [-12.575, 0.003, 7.979], [-1.573, 2.753, 9.814], [-6.316, -0.001, 9.837], [-9.409, -0.003, 9.84], [-11.04, 2.718, 9.863], [-4.688, 2.718, 9.866], [-7.864, 2.705, 9.887], [-3.176, 5.448, 9.905], [-12.555, 5.448, 9.905], [-7.86, 4.524, 10.519], [-0.053, 1.817, 10.544], [-3.093, 1.817, 10.547], [-6.26, 1.8, 10.543], [-9.466, 1.8, 10.541], [-1.575, 4.56, 10.559], [-4.763, 4.54, 10.564], [-10.966, 4.54, 10.558], [-1.595, 1.714, 12.848], [-5.819, 4.463, 12.91], [-9.938, 4.464, 12.912], [-9.961, 1.785, 13.005], [-5.806, 1.781, 13.015], [-1.595, 4.39, 13.043], [-12.057, 3.148, 13.041], [-3.709, 3.131, 13.053], [-7.88, 3.036, 13.066], [-7.87, 4.446, 15.017], [-12.07, 1.741, 15.004], [-3.692, 1.736, 15.029], [-1.589, 0.428, 14.949], [-3.673, 4.483, 15.066], [-5.769, 0.347, 14.977], [-9.968, 0.352, 14.966], [-12.074, 4.493, 15.06], [-7.86, 1.693, 15.096], [-9.943, 4.45, 17.026], [-1.593, 4.468, 17.05], [-5.765, 4.446, 17.03], [-9.962, 1.74, 17.021], [-1.588, 1.748, 17.022], [-5.755, 1.73, 17.069], [-7.855, 3.09, 17.057], [-12.069, 3.097, 17.024], [-3.67, 3.098, 17.063], [-7.854, 1.722, 19.094], [-12.064, 1.75, 19.026], [-3.663, 1.729, 19.093], [-7.823, 4.452, 19.049], [-12.062, 4.491, 19.013], [-3.676, 4.458, 19.097], [-5.757, 0.364, 19.069], [-9.946, 0.387, 19.024], [-1.578, 0.374, 19.072], [-5.789, 4.434, 21.055], [-9.927, 4.392, 20.969], [-1.559, 4.456, 21.11], [-5.767, 1.729, 21.101], [-9.95, 1.708, 21.05], [-1.586, 1.752, 21.061], [-3.663, 3.074, 21.168], [-7.864, 3.054, 21.175], [-12.047, 3.196, 21.064]]}, "structure_relaxed_in_r2scan": {"lattice_angstrom": [[0.0, 5.448, 0.0], [-12.582, 0.0, 0.0], [5.211, -2.549, 37.507]], "species": ["Pt", "Si", "Si", "Si", "Pt", "Pt", "Pt", "Pt", "Pt", "Si", "Si", "Pt", "Pt", "Pt", "Pt", "Si", "N", "N", "N", "Ga", "N", "N", "N", "N", "N", "Ga", "Ga", "Ga", "Ga", "Ga", "Ga", "Ga", "N", "N", "N", "N", "N", "N", "N", "N", "Al", "Al", "Al", "Al", "Al", "Al", "Al", "Al", "N", "N", "N", "N", "N", "N", "N", "N", "Ga", "Ga", "Ga", "Ga", "Ga", "Ga", "Ga", "Ga", "N", "N", "N", "N", "N", "N", "N", "N", "Al", "Al", "Al", "Al", "Al", "Al", "Al", "Al", "N", "N", "N", "N", "N", "N", "N", "N", "Ga", "Ga", "Ga", "Ga", "Ga", "Ga", "Ga", "Ga", "N", "N", "N", "N", "N", "N", "N", "N", "Al", "Al", "Al", "Al", "Al", "Al", "Al", "Al", "N", "N", "N", "N", "N", "N", "N", "N", "Ga", "Ga", "Ga", "Ga", "Ga", "Ga", "Ga", "Ga", "N", "N", "N", "N", "N", "N", "N", "N", "Al", "Al", "Al", "Al", "Al", "Al", "Al", "Al", "N", "N", "N", "N", "N", "N", "N", "N", "Ga", "Ga", "Ga", "Ga", "Ga", "Ga", "Ga", "Ga", "Pt", "Pt", "Pt", "Pt", "Pt", "Pt", "Si", "Si", "Si", "Pt", "Pt", "Pt", "Si", "Pt", "Si", "Si", "Pt", "Pt", "Pt", "Pt", "Pt", "Pt", "Pt", "Pt", "Si", "Si", "Si", "Pt", "Pt", "Pt", "Pt", "Pt", "Pt", "Si", "Si", "Si", "Pt", "Pt", "Pt", "Pt", "Pt", "Pt", "Si", "Si", "Si"], "cartesian_positions_angstrom": [[-4.721, 4.329, -14.618], [-2.811, 2.735, -14.61], [-6.78, 2.954, -14.452], [-11.029, 2.995, -14.394], [-9.125, 1.586, -14.483], [-0.326, 1.54, -14.406], [-8.993, 4.304, -14.306], [-0.465, 4.249, -14.275], [-4.857, 1.593, -13.856], [-8.607, 0.264, -12.376], [-0.87, 0.247, -12.396], [-7.829, 2.537, -12.418], [-1.953, 2.524, -12.482], [-6.213, 4.954, -12.474], [-3.282, 5.168, -12.432], [-4.444, 3.109, -12.146], [-9.353, 0.028, -10.763], [-0.117, 0.038, -10.786], [-11.011, 2.707, -10.563], [-11.021, 4.521, -10.173], [-4.699, 2.747, -10.456], [-7.836, 2.72, -10.357], [-1.6, 2.722, -10.377], [-6.289, 5.419, -10.394], [-3.16, 5.439, -10.335], [-9.487, 1.848, -9.916], [-12.548, 1.858, -9.938], [-7.871, 4.533, -9.806], [-1.573, 4.524, -9.808], [-6.284, 1.79, -9.826], [-3.124, 1.801, -9.757], [-4.732, 4.565, -9.707], [-11.013, 4.58, -8.056], [-9.436, 1.804, -7.928], [-12.586, 1.804, -7.934], [-7.885, 4.546, -7.865], [-1.554, 4.545, -7.863], [-6.273, 1.807, -7.861], [-3.158, 1.81, -7.818], [-4.723, 4.525, -7.789], [-11.013, 2.75, -7.422], [-9.472, 0.007, -7.347], [-12.551, 0.01, -7.349], [-7.877, 2.71, -7.329], [-1.553, 2.714, -7.314], [-6.309, 5.447, -7.271], [-3.131, 5.441, -7.265], [-4.723, 2.707, -7.247], [-9.451, 0.001, -5.443], [-11.01, 2.741, -5.485], [-6.301, 5.445, -5.394], [-7.87, 2.721, -5.431], [-3.138, 5.442, -5.389], [-4.721, 2.716, -5.376], [0.013, 0.003, -5.443], [-1.564, 2.722, -5.42], [-11.01, 4.536, -4.768], [-12.564, 1.819, -4.777], [-7.883, 4.537, -4.763], [-9.452, 1.82, -4.781], [-4.72, 4.54, -4.745], [-6.305, 1.816, -4.746], [-1.554, 4.539, -4.759], [-3.134, 1.816, -4.748], [-11.009, 4.54, -2.798], [-12.582, 1.816, -2.798], [-7.864, 4.54, -2.798], [-9.436, 1.816, -2.798], [-4.718, 4.54, -2.798], [-6.291, 1.816, -2.798], [-1.573, 4.54, -2.798], [-3.145, 1.816, -2.798], [-9.436, 0.0, -2.226], [-11.009, 2.724, -2.226], [-6.291, 5.448, -2.226], [-7.864, 2.724, -2.226], [-3.145, 5.448, -2.226], [-4.718, 2.724, -2.226], [0.0, 0.0, -2.226], [-1.573, 2.724, -2.226], [-9.436, 0.0, -0.334], [-11.009, 2.724, -0.334], [-6.291, 5.448, -0.334], [-7.864, 2.724, -0.334], [-3.145, 5.448, -0.334], [-4.718, 2.724, -0.334], [0.0, 0.0, -0.334], [-1.573, 2.724, -0.334], [-11.009, 4.54, 0.334], [-12.582, 1.816, 0.334], [-7.864, 4.54, 0.334], [-9.436, 1.816, 0.334], [-4.718, 4.54, 0.334], [-6.291, 1.816, 0.334], [-1.573, 4.54, 0.334], [-3.145, 1.816, 0.334], [-11.009, 4.54, 2.3], [-12.582, 1.816, 2.3], [-7.864, 4.54, 2.3], [-9.436, 1.816, 2.3], [-4.718, 4.54, 2.3], [-6.291, 1.816, 2.3], [-1.573, 4.54, 2.3], [-3.145, 1.816, 2.3], [-9.436, 0.0, 2.872], [-11.009, 2.724, 2.872], [-6.291, 5.448, 2.872], [-7.864, 2.724, 2.872], [-3.145, 5.448, 2.872], [-4.718, 2.724, 2.872], [0.0, 0.0, 2.872], [-1.573, 2.724, 2.872], [-9.437, 0.002, 4.771], [-11.009, 2.727, 4.769], [-6.288, 5.45, 4.771], [-7.863, 2.722, 4.766], [-3.144, 5.451, 4.767], [-4.717, 2.727, 4.769], [0.0, 0.003, 4.767], [-1.572, 2.73, 4.775], [-11.013, 4.542, 5.429], [-12.58, 1.816, 5.429], [-7.863, 4.537, 5.42], [-9.437, 1.821, 5.428], [-4.713, 4.542, 5.429], [-6.288, 1.821, 5.427], [-1.572, 4.551, 5.434], [-3.145, 1.816, 5.429], [-3.144, 1.818, 7.393], [0.002, 1.818, 7.394], [-4.713, 4.544, 7.397], [-6.286, 1.825, 7.396], [-9.438, 1.824, 7.396], [-11.011, 4.544, 7.397], [-7.862, 4.532, 7.384], [-1.571, 4.564, 7.405], [-1.571, 2.741, 7.94], [-6.293, 0.003, 7.937], [-9.43, 0.002, 7.938], [-11.017, 2.73, 7.973], [-4.707, 2.73, 7.973], [-7.862, 2.72, 7.973], [-3.151, 0.01, 7.989], [-12.572, 0.009, 7.99], [-1.57, 2.776, 9.811], [-6.315, 0.004, 9.824], [-9.405, 0.003, 9.825], [-11.036, 2.732, 9.874], [-4.687, 2.732, 9.874], [-7.861, 2.703, 9.889], [-3.174, 5.463, 9.91], [-12.548, 5.462, 9.912], [-7.859, 4.53, 10.505], [-0.053, 1.833, 10.548], [-3.087, 1.833, 10.552], [-6.256, 1.794, 10.554], [-9.465, 1.793, 10.554], [-1.572, 4.578, 10.578], [-4.766, 4.557, 10.578], [-10.954, 4.557, 10.578], [-1.576, 1.691, 12.848], [-5.789, 4.441, 12.926], [-9.948, 4.436, 12.93], [-9.945, 1.762, 13.012], [-5.793, 1.771, 13.018], [-1.576, 4.357, 13.05], [-12.042, 3.099, 13.048], [-3.694, 3.095, 13.035], [-7.87, 3.056, 13.049], [-7.868, 4.446, 15.015], [-12.067, 1.716, 15.02], [-3.676, 1.714, 15.019], [-1.578, 0.4, 14.935], [-3.678, 4.461, 15.038], [-5.768, 0.34, 14.96], [-9.972, 0.34, 14.962], [-12.064, 4.465, 15.057], [-7.864, 1.694, 15.086], [-9.942, 4.444, 17.019], [-1.603, 4.455, 17.018], [-5.774, 4.44, 17.002], [-9.973, 1.732, 17.021], [-1.591, 1.734, 17.011], [-5.764, 1.724, 17.039], [-7.864, 3.082, 17.045], [-12.076, 3.082, 17.027], [-3.676, 3.088, 17.036], [-7.873, 1.714, 19.07], [-12.085, 1.744, 19.04], [-3.676, 1.719, 19.052], [-7.837, 4.443, 19.028], [-12.072, 4.486, 18.991], [-3.702, 4.452, 19.052], [-5.774, 0.356, 19.03], [-9.963, 0.374, 19.009], [-1.593, 0.354, 19.037], [-5.809, 4.428, 21.016], [-9.934, 4.376, 20.942], [-1.575, 4.451, 21.07], [-5.778, 1.723, 21.042], [-9.961, 1.689, 21.037], [-1.611, 1.744, 21.03], [-3.686, 3.075, 21.104], [-7.868, 3.037, 21.147], [-12.057, 3.204, 21.05]]}}, {"contact_face": "(110)", "contact_strains_percent": [5.5, -2.3], "area_angstrom2": 34.3, "formula": "Al16Ga20N35Pt16Si9", "electron_barrier_eV": 0.46, "hole_barrier_eV": 3.72, "interface_energy_J_per_m2": 1.75, "rough_electron_barrier_at_the_opposite_face_eV": 1.31, "k_mesh": [6, 4, 1], "largest_force_eV_per_angstrom": 0.104, "relaxation_settled": true, "thickest_mixed_layer_angstrom": 0.5, "contact_atoms": 25, "contact_atoms_over_3.6_angstrom_from_the_semiconductors": 12, "structure_from_the_learned_potential": {"lattice_angstrom": [[0.0, 5.448, 0.0], [-6.291, 0.0, 0.0], [2.4, 0.197, 34.928]], "species": ["Si", "Si", "Pt", "Pt", "Pt", "Pt", "Ga", "Si", "Si", "N", "N", "N", "N", "Ga", "Ga", "Ga", "Ga", "N", "N", "N", "N", "Al", "Al", "Al", "Al", "N", "N", "N", "N", "Ga", "Ga", "Ga", "Ga", "N", "N", "N", "N", "Al", "Al", "Al", "Al", "N", "N", "N", "N", "Ga", "Ga", "Ga", "Ga", "N", "N", "N", "N", "Al", "Al", "Al", "Al", "N", "N", "N", "N", "Ga", "Ga", "Ga", "Ga", "Al", "N", "N", "N", "N", "Al", "Al", "Al", "N", "N", "N", "Si", "Ga", "Ga", "Ga", "Pt", "Pt", "Pt", "Pt", "Si", "Si", "Pt", "Pt", "Pt", "Pt", "Si", "Si", "Pt", "Pt", "Pt", "Pt"], "cartesian_positions_angstrom": [[-5.496, 0.154, -15.322], [-2.205, 2.836, -15.008], [-1.396, 0.602, -14.112], [-4.171, 4.033, -13.773], [-4.136, 1.313, -13.661], [-1.486, 3.126, -12.71], [-6.096, 5.327, -12.435], [-2.787, 5.227, -12.34], [-5.371, 2.719, -12.285], [-3.077, 5.429, -10.601], [-4.832, 2.724, -10.576], [-6.243, 0.009, -10.493], [-1.592, 2.741, -10.475], [-3.173, 1.841, -9.952], [-4.687, 4.541, -9.853], [-1.513, 4.517, -9.813], [-0.078, 1.796, -9.794], [-3.166, 1.811, -7.963], [-4.699, 4.535, -7.921], [-1.564, 4.551, -7.883], [-0.006, 1.811, -7.872], [-1.593, 2.721, -7.316], [-3.139, 0.012, -7.314], [-4.716, 2.717, -7.314], [-6.28, 5.444, -7.293], [-3.147, 5.453, -5.438], [-4.718, 2.726, -5.437], [0.005, -0.004, -5.423], [-1.583, 2.722, -5.437], [-4.714, 4.54, -4.75], [-6.294, 1.819, -4.756], [-1.575, 4.54, -4.755], [-3.15, 1.817, -4.749], [-4.718, 4.54, -2.798], [-6.291, 1.816, -2.798], [-1.573, 4.54, -2.798], [-3.145, 1.816, -2.798], [-3.145, 5.448, -2.226], [-4.718, 2.724, -2.226], [0.0, 0.0, -2.226], [-1.573, 2.724, -2.226], [-3.145, 5.448, -0.334], [-4.718, 2.724, -0.334], [0.0, 0.0, -0.334], [-1.573, 2.724, -0.334], [-4.718, 4.54, 0.334], [-6.291, 1.816, 0.334], [-1.573, 4.54, 0.334], [-3.145, 1.816, 0.334], [-4.718, 4.54, 2.3], [-6.291, 1.816, 2.3], [-1.573, 4.54, 2.3], [-3.145, 1.816, 2.3], [-3.145, 5.448, 2.872], [-4.718, 2.724, 2.872], [0.0, 0.0, 2.872], [-1.573, 2.724, 2.872], [-3.136, 5.445, 4.767], [-4.718, 2.729, 4.863], [-0.011, -0.006, 4.773], [-1.575, 2.731, 4.772], [-4.715, 4.597, 5.403], [-6.331, 1.794, 5.393], [-1.577, 4.536, 5.442], [-3.106, 1.791, 5.398], [-4.717, 2.725, 7.483], [-1.579, 4.547, 7.393], [-3.134, 1.798, 7.415], [-0.011, 1.801, 7.412], [-4.712, 4.564, 7.428], [-1.577, 2.741, 7.981], [-0.014, 5.433, 8.007], [-3.13, -0.003, 8.048], [-1.558, 2.852, 9.83], [-0.104, 5.37, 9.879], [-3.023, 5.398, 9.94], [-1.562, 4.499, 10.527], [-0.206, 1.698, 10.767], [-4.69, 4.743, 10.873], [-2.905, 1.781, 10.98], [-4.821, 2.665, 12.193], [-1.598, 4.335, 12.867], [-1.335, 1.593, 12.974], [-5.107, 5.412, 13.227], [-3.013, 0.368, 14.199], [-6.198, 3.23, 14.268], [-4.674, 1.717, 15.474], [-1.543, 4.472, 15.653], [-4.616, 4.439, 15.734], [-1.512, 1.76, 15.702], [-6.244, 0.374, 16.975], [-3.054, 3.093, 17.065], [-4.741, 4.475, 18.49], [-1.436, 1.722, 18.473], [-4.679, 1.756, 18.289], [-1.443, 4.418, 18.425]]}, "structure_relaxed_in_r2scan": {"lattice_angstrom": [[0.0, 5.448, 0.0], [-6.291, 0.0, 0.0], [2.589, 0.015, 34.886]], "species": ["Si", "Si", "Pt", "Pt", "Pt", "Pt", "Ga", "Si", "Si", "N", "N", "N", "N", "Ga", "Ga", "Ga", "Ga", "N", "N", "N", "N", "Al", "Al", "Al", "Al", "N", "N", "N", "N", "Ga", "Ga", "Ga", "Ga", "N", "N", "N", "N", "Al", "Al", "Al", "Al", "N", "N", "N", "N", "Ga", "Ga", "Ga", "Ga", "N", "N", "N", "N", "Al", "Al", "Al", "Al", "N", "N", "N", "N", "Ga", "Ga", "Ga", "Ga", "Al", "N", "N", "N", "N", "Al", "Al", "Al", "N", "N", "N", "Si", "Ga", "Ga", "Ga", "Pt", "Pt", "Pt", "Pt", "Si", "Si", "Pt", "Pt", "Pt", "Pt", "Si", "Si", "Pt", "Pt", "Pt", "Pt"], "cartesian_positions_angstrom": [[-5.555, 0.268, -15.267], [-2.267, 2.924, -14.929], [-1.378, 0.715, -14.094], [-4.177, 4.094, -13.758], [-4.067, 1.377, -13.643], [-1.497, 3.094, -12.624], [-6.121, 5.303, -12.456], [-2.746, 5.23, -12.347], [-5.407, 2.734, -12.311], [-3.06, 5.432, -10.589], [-4.834, 2.728, -10.573], [-6.231, 0.009, -10.476], [-1.6, 2.733, -10.369], [-3.19, 1.835, -9.966], [-4.674, 4.538, -9.874], [-1.502, 4.525, -9.814], [-0.065, 1.794, -9.795], [-3.174, 1.802, -7.938], [-4.694, 4.528, -7.91], [-1.559, 4.555, -7.859], [0.001, 1.805, -7.848], [-1.594, 2.716, -7.344], [-3.138, 0.008, -7.319], [-4.714, 2.714, -7.318], [-6.272, 5.441, -7.301], [-3.144, 5.45, -5.421], [-4.716, 2.726, -5.42], [0.01, -0.007, -5.41], [-1.581, 2.719, -5.433], [-4.71, 4.538, -4.756], [-6.294, 1.817, -4.77], [-1.571, 4.535, -4.769], [-3.146, 1.816, -4.76], [-4.718, 4.54, -2.798], [-6.291, 1.816, -2.798], [-1.573, 4.54, -2.798], [-3.145, 1.816, -2.798], [-3.145, 5.448, -2.226], [-4.718, 2.724, -2.226], [0.0, 0.0, -2.226], [-1.573, 2.724, -2.226], [-3.145, 5.448, -0.334], [-4.718, 2.724, -0.334], [0.0, 0.0, -0.334], [-1.573, 2.724, -0.334], [-4.718, 4.54, 0.334], [-6.291, 1.816, 0.334], [-1.573, 4.54, 0.334], [-3.145, 1.816, 0.334], [-4.718, 4.54, 2.3], [-6.291, 1.816, 2.3], [-1.573, 4.54, 2.3], [-3.145, 1.816, 2.3], [-3.145, 5.448, 2.872], [-4.718, 2.724, 2.872], [0.0, 0.0, 2.872], [-1.573, 2.724, 2.872], [-3.155, 5.454, 4.763], [-4.723, 2.732, 4.785], [-0.0, 0.003, 4.768], [-1.581, 2.726, 4.769], [-4.719, 4.554, 5.438], [-6.302, 1.816, 5.422], [-1.583, 4.55, 5.423], [-3.148, 1.812, 5.429], [-4.731, 2.725, 7.864], [-1.589, 4.562, 7.352], [-3.162, 1.817, 7.406], [-0.013, 1.821, 7.399], [-4.717, 4.546, 7.429], [-1.594, 2.762, 7.961], [-0.026, 5.441, 7.982], [-3.133, 0.009, 8.04], [-1.587, 2.89, 9.794], [-0.115, 5.39, 9.832], [-3.005, 5.427, 9.913], [-1.553, 4.525, 10.51], [-0.202, 1.73, 10.67], [-4.68, 4.795, 10.844], [-2.907, 1.806, 10.97], [-4.87, 2.71, 12.089], [-1.422, 4.37, 12.825], [-1.288, 1.636, 12.902], [-4.995, 5.435, 13.2], [-2.888, 0.312, 14.142], [-6.054, 3.168, 14.229], [-4.596, 1.651, 15.467], [-1.445, 4.4, 15.609], [-4.538, 4.387, 15.711], [-1.414, 1.699, 15.635], [-6.171, 0.297, 16.954], [-2.995, 2.999, 17.01], [-4.681, 4.395, 18.514], [-1.356, 1.674, 18.429], [-4.626, 1.678, 18.262], [-1.402, 4.353, 18.382]]}}], "notes_on_the_results": {"notes": ["the search could add or remove atoms at the chemical potentials given, as if from a reservoir, and the interface energy includes what that gained; had the two crystals been their only source, with pure elements left over or the alloy's proportions shifted, the same cells would give 1.84 J/m², or less if those elements reacted in turn", "the learned potential has this contact's own cell up to 4% from r²SCAN's, so its choice of cells, and the strain energy that the interface energy rests on, are less sure"]}, "run_times": ["structure search with the learned potential PET-MAD, 5 runs (96 to 205 atoms): 529 to 1,180 s each on 16 vCPUs (AMD EPYC, Intel Xeon).", "r²SCAN relaxation in our DFT code, 4 runs (96 to 205 atoms): 134 to 461 s each on 16 vCPUs (AMD EPYC).", "r²SCAN single point in our DFT code (181 atoms): 1,057 s on 16 vCPUs (AMD EPYC).", "r²SCAN single point in our DFT code, 3 runs (96 to 205 atoms): 279 to 312 s each on 16 vCPUs (AMD EPYC)."]}